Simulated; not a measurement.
{"formula": "MgAg14Al", "space_group": "Amm2", "property": "plasma frequency and Fermi velocity", "method": {"name": "r²SCAN", "program": "The DFT code and BoltzTraP2 26.3.1", "known_error": "In our tests on 28 metals, its plasma frequencies missed the measured ones by 13% in the median and were mostly too high, most of all in the magnets Fe and FeSn, at 1.7 and 2.6 times the measured."}, "notes": ["BoltzTraP2 interpolated the bands from 6444 irreducible k-points. The sums over the Fermi surface are at 300 K, without spin–orbit coupling. The plasma frequency is Drude's, unscreened. All electrons are taken to have one mean free path λ, which isn't calculated. Correlations that make electrons heavier are left out."], "structure": {"cell": {"a": 9.445, "b": 5.897, "c": 9.892}, "sites": [["Mg", "2a", 0, 0, 0], ["Ag", "2b", 0.5, 0, 0.1548], ["Ag", "2b", 0.5, 0, 0.6543], ["Ag", "4c", 0.247, 0, 0.3267], ["Ag", "4c", 0.2526, 0, 0.8264], ["Ag", "4d", 0, 0.2485, 0.7501], ["Ag", "4e", 0.5, 0.2483, 0.4056], ["Ag", "8f", 0.2458, 0.2485, 0.5751], ["Al", "2a", 0, 0, 0.5014]], "relaxed_in": "r²SCAN", "starting_structure": "a calculated one from the Alexandria database"}, "values": {"plasma_frequency_eV": 6.71, "rms_fermi_velocity_1e5_m_per_s": 10.1, "resistivity_times_mean_free_path_1e-16_ohm_m2": 12.1, "lowest_plasma_frequency_eV": 6.59, "highest_plasma_frequency_eV": 6.8, "resistivity_times_mean_free_path_along_best_axis_1e-16_ohm_m2": 11.8, "resistivity_times_mean_free_path_along_worst_axis_1e-16_ohm_m2": 12.4}, "ground_state": {"method": "r²SCAN", "program": "dft", "energy_above_hull_meV_per_atom": 24, "magnetic_order": "none"}, "notes_on_the_results": {"notes": ["The plasma frequency is 6.80 eV along a, 6.74 along b and 6.59 along c, with a root mean square of 6.71. On their own k-mesh, these sums have 0.29 states per eV and atom at the Fermi level.", "The resistivity times λ is 11.8 × 10⁻¹⁶ Ω m² along b, 12.1 along a and 12.4 along c, with a harmonic mean of 12.1."]}, "run_times": {"this_property": ["r²SCAN single point with band energies, 28 runs (16 atoms, 180 k-points): from 27 s (bands at 60 k-points) to 4.7 min (bands at 496 k-points) on 16 vCPUs, summing to 45 min.", "BoltzTraP2, band interpolation and Boltzmann transport, 5 runs (16 atoms, 7 bands): from 8 s (60 irreducible k-points) to 36 s (2,371 irreducible k-points) on 4 vCPUs (AMD EPYC), summing to 87 s.", "BoltzTraP2, band interpolation and Boltzmann transport (16 atoms, 7 bands, 6,444 irreducible k-points): 2.3 min on 32 vCPUs (Intel Xeon).", "Together these used 13 vCPU-hours."]}}